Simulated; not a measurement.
{"material": "amorphous SiO₂/largely crystalline HfO₂ with an oxide layer of 75% Ge and 25% Al", "family": "dipole layers between amorphous silica and largely crystalline hafnia", "design": {"dopant": "Ge", "codopant": "Al", "share": 25}, "added_cations_1e14_per_cm2": {"Al": 1.81, "Ge": 5.44}, "method": "Learned potentials made this structure. NEP89 quenched the two films, and PET-MAD relaxed them, and then, with every mass set to 25 u, melted the middle of the stack at 5000 K, held it at 3200 K for 4.5 ps, cooled it to 1400 K in 9 ps and then to 100 K, and relaxed it. r²SCAN at 500 eV (PAW, Γ point, dipole correction) then relaxed it for up to 12 steps, towards 0.12 eV/Å. Atoms tagged 0 stayed where the potentials put them, and those tagged 2 moved as one body. The undoped stacks' and crystalline oxides' values were calculated beforehand in the DFT code, with the same PAW files. A threshold shift is the vacuum step of a blank, which is the same stack with a layer of HfO₂, less this stack's.", "check_against_measurements": "This method missed its check: for six elements, differences between mean shifts were 0.32 V off, where 0.25 was allowed and predicting no change gives 0.44. That supports a large change's direction, and not its size. The other quantities are unchecked. Measured with Al alone, in other stacks: +40 mV for each 10¹⁴/cm² (Suarez-Segovia et al., IEEE Electron Device Letters), and +0.12 V for 0.56 nm of its oxide (Zheng et al., IEEE Transactions on Electron Devices, 2022). No measured shift was compared for Ge.", "limits": "There is no silicon channel, gate metal or fixed charge, and the layer was put at the interface by hand. The potentials have no explicit long-range electrostatics. PET-MAD's energies favour large dipoles more than r²SCAN's do, so it probably exaggerates differences between layers. The slab's free faces can set its gap. The melt's height is fixed by an assumed volume for each oxide, which the added thickness mostly repeats.", "note": "This is one small glass. Its step scatters from glass to glass by 0.6 to 1.2 V, depending on the layer, so only the mean of many is a prediction. A state's shares are as the DFT code divides it among the atoms, and another division would give other shares.", "zero_of_the_shifts": "The blank only adds HfO₂ to HfO₂, which should shift nothing, yet its vacuum step lies 0.26 ± 0.05 V from that of the stack with no layer, for an unknown cause. So the zero of these shifts is unsure by about that much, and those from the blank were mostly more negative than the measured ones.", "threshold_shift_of_all_cells_V": {"mean": 0.017, "standard_error": 0.077, "cells": 126, "mean_from_the_stack_with_no_layer": 0.277}, "r2SCAN": {"vacuum_step_hafnia_less_silica_eV": -0.686, "slab_gap_eV": 3.533, "highest_filled_state_shares": {"O": 0.96, "Si": 0.0, "Hf": 0.04, "Ge": 0.0, "Al": 0.0}, "lowest_empty_state_shares": {"O": 0.6, "Si": 0.02, "Hf": 0.19, "Ge": 0.18, "Al": 0.01}, "threshold_shift_V": -0.666, "largest_force_left_eV_per_angstrom": 0.065, "dopants": {"Al": {"effective_coordination_number": 3.87, "oxygen_bond_angstrom": 1.764, "share_of_its_oxygens_on_Si": 0.38, "share_of_its_oxygens_on_Hf": 0.62}, "Ge": {"effective_coordination_number": 4.08, "oxygen_bond_angstrom": 1.764, "share_of_its_oxygens_on_Si": 0.27, "share_of_its_oxygens_on_Hf": 0.73}}, "Si_O_Si_bridges": 42, "oxygens_on_one_Si": 12, "O_O_bonds": 0}, "structure_from_the_learned_potentials": {"cell_angstrom": [10.5, 10.5, 29.0], "elements": "O O O O Si O O Si O Si O Si O O O O O Si Si O O Si Si Si O Si O O O Si O O O Si Si O O O Si O Si O O Si O Si O O Si O O O O O Si O O O O O O Si O Si Si O O O Si O O Si O O Hf O O O O O Hf O Hf Hf O O O Hf Hf O Hf Hf O O Hf Hf O O O O O O O O O Hf O O Hf Hf O O O O O O O Hf O O O Hf Hf Hf O Hf Hf O O O Hf O O O Hf O O O Hf O Hf O Hf O O O O Ge Ge Al O Ge Ge O O O O Ge Al O O O O O O O Ge", "tags": "11101010110011101010101001111111010100000111000000000001100111001111000111221212221211212222211111112212122121221211212111211122221221122111212211111111111111111111111", "positions_angstrom": [[5.203, 6.237, 14.072], [7.687, 8.021, 9.996], [6.708, 5.058, 12.252], [5.884, 2.443, 5.608], [0.587, 2.836, 11.265], [0.564, 1.267, 5.523], [4.311, 1.215, 12.062], [8.22, 1.629, 8.408], [9.098, 6.029, 9.242], [3.053, 6.022, 10.288], [4.979, 0.571, 7.373], [3.121, 4.092, 7.791], [8.219, 3.934, 10.535], [0.654, 9.222, 10.106], [3.425, 7.046, 16.296], [8.508, 2.124, 5.368], [9.107, 9.409, 11.71], [9.2, 8.319, 5.985], [1.658, 8.385, 9.123], [8.0, 7.351, 5.379], [4.892, 3.48, 11.022], [5.835, 0.018, 8.626], [7.664, 8.74, 11.465], [1.862, 1.843, 8.885], [3.276, 1.653, 5.739], [4.371, 8.043, 9.037], [8.457, 1.572, 9.982], [3.246, 4.874, 9.181], [0.352, 4.31, 10.558], [1.52, 7.852, 13.923], [9.278, 5.835, 11.909], [1.773, 6.905, 9.8], [7.012, 6.582, 7.656], [9.393, 5.044, 10.481], [3.934, 6.487, 6.278], [3.134, 9.059, 9.288], [9.583, 1.3, 7.605], [5.411, 6.386, 5.583], [4.66, 1.943, 6.558], [0.157, 7.94, 5.336], [6.974, 6.236, 6.055], [0.711, 1.811, 10.003], [3.201, 1.835, 9.745], [7.922, 5.903, 12.746], [1.915, 0.639, 7.794], [9.534, 1.0, 6.001], [1.792, 3.168, 7.923], [2.84, 7.321, 5.418], [8.152, 7.243, 8.616], [7.395, 0.229, 8.22], [2.162, 9.77, 5.533], [4.149, 7.168, 7.719], [7.429, 4.682, 5.737], [3.195, 5.057, 6.503], [1.643, 8.293, 5.916], [3.11, 8.09, 13.614], [4.42, 6.977, 10.244], [9.048, 9.944, 5.734], [7.467, 2.858, 7.65], [5.323, 1.69, 17.546], [3.066, 5.519, 11.797], [8.284, 2.486, 11.297], [4.41, 3.12, 7.647], [1.981, 0.748, 6.148], [4.538, 2.01, 10.572], [9.727, 2.491, 12.091], [5.652, 8.966, 8.881], [1.872, 2.764, 12.24], [7.337, 3.072, 6.042], [9.196, 7.953, 7.588], [1.437, 8.235, 7.512], [0.211, 9.299, 11.675], [2.81, 6.04, 18.498], [1.168, 9.155, 14.909], [2.172, 0.453, 23.236], [0.42, 6.852, 23.66], [9.302, 2.942, 18.012], [2.176, 9.7, 21.652], [4.144, 8.407, 19.942], [5.673, 9.707, 21.648], [9.171, 0.454, 23.234], [5.673, 7.18, 21.849], [9.196, 9.977, 16.249], [5.672, 0.457, 23.233], [0.45, 5.698, 19.8], [1.308, 6.459, 14.68], [5.672, 1.93, 21.843], [4.759, 4.829, 12.576], [7.423, 8.294, 22.132], [7.423, 4.412, 23.605], [5.672, 5.707, 23.237], [0.424, 3.04, 22.134], [3.924, 4.411, 23.609], [7.534, 3.404, 19.847], [7.412, 7.898, 14.785], [0.574, 2.04, 17.386], [5.338, 9.252, 17.703], [1.482, 4.008, 17.506], [8.488, 8.834, 17.846], [4.074, 3.49, 13.847], [0.422, 4.41, 23.605], [9.173, 7.175, 21.839], [2.358, 1.501, 17.756], [7.426, 6.854, 23.659], [7.389, 8.497, 19.936], [7.423, 3.044, 22.131], [2.172, 7.173, 21.846], [4.112, 0.706, 19.833], [3.921, 8.292, 22.136], [4.256, 7.428, 18.259], [7.423, 9.662, 23.607], [0.421, 9.659, 23.603], [7.322, 0.671, 19.432], [2.172, 1.923, 21.844], [9.965, 5.202, 16.42], [0.008, 8.556, 19.948], [3.92, 6.852, 23.664], [5.525, 10.015, 19.629], [9.174, 1.926, 21.845], [7.419, 6.796, 16.566], [0.664, 7.47, 17.48], [1.437, 5.902, 16.588], [3.922, 3.043, 22.134], [2.145, 4.427, 19.492], [2.591, 1.15, 14.448], [8.943, 9.993, 19.552], [2.172, 5.703, 23.238], [5.672, 4.458, 21.65], [3.922, 1.603, 23.66], [3.924, 9.661, 23.609], [7.236, 2.45, 18.033], [7.421, 1.604, 23.658], [9.17, 9.703, 21.649], [10.101, 0.338, 18.091], [9.324, 4.271, 19.556], [9.173, 4.452, 21.648], [0.422, 1.601, 23.663], [5.433, 0.88, 14.378], [5.915, 0.131, 16.076], [0.494, 3.157, 19.963], [9.172, 5.706, 23.232], [7.541, 7.549, 12.684], [0.423, 8.289, 22.131], [2.175, 4.452, 21.653], [8.777, 6.302, 18.867], [7.128, 1.988, 12.266], [9.267, 8.266, 15.263], [8.286, 5.259, 16.11], [10.428, 7.14, 18.997], [3.838, 1.862, 18.605], [7.26, 4.007, 16.696], [1.118, 0.268, 14.255], [4.237, 7.468, 14.789], [5.94, 6.547, 18.619], [7.717, 0.924, 16.779], [0.729, 8.008, 12.517], [0.764, 0.103, 12.536], [7.438, 7.41, 18.394], [6.028, 0.723, 12.744], [3.741, 3.302, 19.646], [0.062, 1.0, 15.519], [8.125, 5.79, 14.368], [6.503, 9.732, 11.922], [5.482, 8.647, 15.186], [5.611, 1.023, 9.886], [7.549, 9.905, 15.004], [3.225, 2.161, 13.188]]}, "structure_after_r2SCAN": {"cell_angstrom": [10.5, 10.5, 29.0], "elements": "O O O O Si O O Si O Si O Si O O O O O Si Si O O Si Si Si O Si O O O Si O O O Si Si O O O Si O Si O O Si O Si O O Si O O O O O Si O O O O O O Si O Si Si O O O Si O O Si O O Hf O O O O O Hf O Hf Hf O O O Hf Hf O Hf Hf O O Hf Hf O O O O O O O O O Hf O O Hf Hf O O O O O O O Hf O O O Hf Hf Hf O Hf Hf O O O Hf O O O Hf O O O Hf O Hf O Hf O O O O Ge Ge Al O Ge Ge O O O O Ge Al O O O O O O O Ge", "tags": "11101010110011101010101001111111010100000111000000000001100111001111000111221212221211212222211111112212122121221211212111211122221221122111212211111111111111111111111", "positions_angstrom": [[5.154, 6.295, 13.956], [7.691, 8.052, 9.96], [6.648, 5.222, 12.018], [5.884, 2.443, 5.608], [0.626, 2.843, 11.281], [0.564, 1.267, 5.523], [4.303, 1.212, 12.006], [8.22, 1.629, 8.408], [9.098, 6.028, 9.233], [2.999, 6.034, 10.276], [4.979, 0.571, 7.373], [3.121, 4.092, 7.791], [8.257, 3.922, 10.531], [0.612, 9.276, 10.03], [3.283, 7.051, 16.123], [8.508, 2.124, 5.368], [9.054, 9.559, 11.617], [9.2, 8.319, 5.985], [1.639, 8.409, 9.112], [8.0, 7.351, 5.379], [4.894, 3.484, 10.97], [5.835, 0.018, 8.626], [7.647, 8.814, 11.402], [1.862, 1.843, 8.885], [3.276, 1.653, 5.739], [4.348, 8.046, 9.039], [8.468, 1.566, 9.98], [3.215, 4.893, 9.169], [0.381, 4.312, 10.557], [1.393, 7.854, 13.795], [9.288, 5.842, 11.88], [1.729, 6.934, 9.804], [7.012, 6.582, 7.656], [9.421, 5.041, 10.465], [3.934, 6.487, 6.278], [3.117, 9.068, 9.285], [9.583, 1.3, 7.605], [5.411, 6.386, 5.583], [4.66, 1.943, 6.558], [0.157, 7.94, 5.336], [6.974, 6.236, 6.055], [0.728, 1.814, 10.016], [3.211, 1.825, 9.712], [7.884, 5.959, 12.62], [1.915, 0.639, 7.794], [9.534, 1.0, 6.001], [1.792, 3.168, 7.923], [2.84, 7.321, 5.418], [8.152, 7.243, 8.616], [7.395, 0.229, 8.22], [2.162, 9.77, 5.533], [4.149, 7.168, 7.719], [7.429, 4.682, 5.737], [3.195, 5.057, 6.503], [1.643, 8.293, 5.916], [2.979, 8.062, 13.438], [4.371, 6.983, 10.249], [9.048, 9.944, 5.734], [7.467, 2.858, 7.65], [5.16, 1.684, 17.394], [3.017, 5.497, 11.773], [8.317, 2.48, 11.296], [4.41, 3.12, 7.647], [1.981, 0.748, 6.148], [4.537, 2.014, 10.54], [9.756, 2.494, 12.095], [5.63, 8.973, 8.898], [1.915, 2.77, 12.245], [7.337, 3.072, 6.042], [9.196, 7.953, 7.588], [1.437, 8.235, 7.512], [0.152, 9.38, 11.589], [2.655, 6.023, 18.33], [1.108, 9.155, 14.802], [2.019, 0.41, 23.061], [0.266, 6.808, 23.485], [9.122, 2.956, 17.837], [2.022, 9.656, 21.477], [3.998, 8.377, 19.776], [5.52, 9.664, 21.473], [9.018, 0.411, 23.059], [5.519, 7.137, 21.674], [9.042, 10.014, 16.102], [5.519, 0.414, 23.058], [0.299, 5.676, 19.622], [1.163, 6.451, 14.524], [5.519, 1.887, 21.668], [4.748, 4.853, 12.488], [7.27, 8.25, 21.957], [7.27, 4.368, 23.43], [5.518, 5.663, 23.062], [0.27, 2.996, 21.959], [3.77, 4.367, 23.434], [7.386, 3.376, 19.69], [7.263, 7.921, 14.653], [0.421, 2.039, 17.29], [5.194, 9.234, 17.542], [1.336, 3.993, 17.336], [8.318, 8.849, 17.674], [4.109, 3.514, 13.793], [0.269, 4.366, 23.43], [9.02, 7.132, 21.664], [2.2, 1.481, 17.634], [7.272, 6.81, 23.484], [7.242, 8.473, 19.767], [7.27, 3.0, 21.956], [2.019, 7.129, 21.671], [3.964, 0.683, 19.676], [3.768, 8.248, 21.961], [4.093, 7.416, 18.094], [7.269, 9.618, 23.432], [0.268, 9.616, 23.428], [7.164, 0.65, 19.27], [2.019, 1.879, 21.67], [9.812, 5.195, 16.277], [-0.148, 8.525, 19.774], [3.767, 6.809, 23.489], [5.377, 9.997, 19.474], [9.02, 1.882, 21.67], [7.29, 6.812, 16.409], [0.507, 7.448, 17.302], [1.286, 5.883, 16.424], [3.768, 3.0, 21.959], [1.997, 4.411, 19.323], [2.546, 1.143, 14.422], [8.784, 9.98, 19.398], [2.018, 5.66, 23.063], [5.518, 4.415, 21.475], [3.768, 1.559, 23.485], [3.77, 9.617, 23.434], [7.077, 2.458, 17.882], [7.268, 1.561, 23.483], [9.016, 9.66, 21.474], [9.938, 0.34, 17.956], [9.165, 4.266, 19.389], [9.02, 4.409, 21.473], [0.269, 1.557, 23.488], [5.293, 0.974, 14.282], [5.758, 0.146, 15.957], [0.338, 3.123, 19.76], [9.019, 5.662, 23.056], [7.565, 7.612, 12.584], [0.27, 8.245, 21.956], [2.021, 4.408, 21.478], [8.616, 6.295, 18.698], [7.152, 2.003, 12.271], [9.128, 8.324, 15.09], [8.136, 5.257, 15.963], [10.27, 7.118, 18.816], [3.685, 1.841, 18.458], [7.086, 4.022, 16.536], [1.064, 0.281, 14.185], [4.107, 7.49, 14.632], [5.778, 6.538, 18.432], [7.56, 0.936, 16.631], [0.578, 8.052, 12.412], [0.761, 0.145, 12.454], [7.277, 7.409, 18.22], [6.018, 0.749, 12.707], [3.586, 3.28, 19.488], [-0.044, 1.015, 15.393], [7.982, 5.785, 14.234], [6.456, 9.762, 11.866], [5.317, 8.706, 15.004], [5.627, 1.043, 9.867], [7.387, 9.932, 14.856], [3.28, 2.138, 13.2]]}, "run_times": ["melt and quench of 2 cells with the learned potential PET-MAD, 64 runs (167 atoms): 1,915 to 5,042 s each on 4 vCPUs (AMD EPYC, Intel Xeon).", "r²SCAN relaxation, 128 runs (167 atoms): 102 to 1,306 s each on 16 vCPUs (AMD EPYC, Intel Xeon).", "HSE06 single point, 4 runs (167 atoms): 376 to 426 s each on 16 vCPUs (AMD EPYC)."]}